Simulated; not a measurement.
{"formula": "SrLaCoO4", "space_group": "Cmcm", "property": "spin–orbit splittings at the band edges", "method": {"name": "r²SCAN with spin–orbit coupling", "program": "dft", "known_error": "In our tests on 11 semiconductors with no atom heavier than tellurium, r²SCAN's split-off energies were typically 5% under the measured ones (in Carrier and Wei, arXiv:cond-mat/0403409), while its gaps are usually too narrow, and its spin splittings have had only one test against measurement (Sakano et al., arXiv:1205.3005)."}, "notes": ["The bands, and so the gap, were made self-consistent with spin–orbit coupling, with no atom moved.", "The crystal has an inversion, which with time reversal keeps every level twofold, so no band's spins are split.", "Coordinates of k are in the reciprocal axes of the conventional cell.", "The remaining notes are on the crystal's structure and ground state.", "In a compound of low-spin Fe, Co or Ni without moments, the gap in r²SCAN+U can be too wide as well as too narrow."], "values": {"r²SCAN_gap_without_the_coupling_eV": 0.3, "r²SCAN_gap_with_the_coupling_eV": 0.29, "valence_top_at": "Γ", "conduction_bottom_at": "zone-boundary point k = (0, 1, 0)", "valence_spin_splitting_meV": 0, "valence_spin_splitting_coefficient_α_eV_Å": 0, "conduction_spin_splitting_meV": 0, "conduction_spin_splitting_coefficient_α_eV_Å": 0}, "structure": {"cell": {"a": 5.367, "b": 12.319, "c": 5.379}, "sites": [["Sr", "4c", 0, 0.1067, 0.25], ["La", "4c", 0, 0.3859, 0.25], ["Co", "4c", 0, 0.7499, 0.25], ["O", "4c", 0, 0.5837, 0.25], ["O", "4c", 0, 0.9069, 0.25], ["O", "8d", 0.25, 0.25, 0]], "relaxed_in": "r²SCAN+U (U = 2.3 eV on Co)", "starting_structure": "a calculated one from the Materials Project"}, "ground_state": {"method": "r²SCAN+U", "program": "dft", "energy_above_hull_meV_per_atom": 11, "magnetic_order": "none"}, "notes_on_the_results": {"notes": ["Without the coupling, the valence edge at Γ has three levels within 61 meV. With it, the second pair of levels there lies 62 meV lower than the first, and the third 82 meV lower. The closest fit to one threefold level has a split-off energy of 51 meV, with the reverse of the coupling's sign in p orbitals. That doesn't count as a value, since unrelated levels can fit an energy so far under their spread by chance.", "Without the coupling, the conduction edge isn't a threefold level that lies clear of the other bands, so it gets no split-off energy.", "The remaining notes are on the crystal's structure and ground state.", "The crystal's relaxation began in space group C222_1 with 14 atoms in the primitive cell, and ended within 0.03 Å of the higher symmetry of space group Cmcm.", "The crystal lies 11 meV per atom above another structure of this formula, one from our own calculations in space group C2/m."]}, "run_times": {"this_property": ["r²SCAN single point, 2 runs (14 atoms): 12 s (75 k-points) and 18 s (200 k-points) on 4 vCPUs (AMD EPYC).", "r²SCAN single point with band energies (14 atoms, 144 k-points, bands at 133 k-points): 15 s on 16 vCPUs (AMD EPYC).", "r²SCAN single point with band energies (14 atoms, 144 k-points, bands at 8 k-points): 14 s on 4 vCPUs (AMD EPYC).", "r²SCAN+SOC single point with band energies (14 atoms, 96 k-points, with a search for the band edges over many further k-points): 13 s on 16 vCPUs (AMD EPYC).", "Together these used 10 vCPU-minutes."]}}